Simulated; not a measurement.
{"formula": "Li3Ni4Ge4", "space_group": "I-43m", "property": "electric field gradients and quadrupole couplings", "method": {"name": "r²SCAN", "program": "our DFT code", "known_error": "In our tests on 74 crystals, 83 quadrupole couplings of various elements lay typically 10% from the measured ones, and within 25% four times in five, though small ones can be far off."}, "notes": ["The gradients are for atoms at rest. Vzz is the tensor's principal value of largest size. A coupling is the size of eQVzz/h, for the isotope's tabulated quadrupole moment Q (Stone, IAEA, INDC(NDS)-0833, 2021).", "The gradient at Ni is less sure than the known error says. In our repeats of gradients over 0.3 × 10²¹ V/m² that passed our other checks, our DFT code's and VASP's sizes differed by over a quarter at 17 of 48 sites of Ni and 12 of 44 of Ir, against 4% of all others."], "caution": "Some of these results are doubtful; see the notes after them.", "structure": {"cell": {"a": 7.032}, "sites": [["Li", "6b", 0, 0.5, 0.5], ["Ni", "8c", 0.1275, 0.1275, 0.1275], ["Ge", "8c", 0.3081, 0.3081, 0.3081]], "relaxed_in": "r²SCAN", "starting_structure": "a calculated one from the Alexandria database"}, "values": {"sites": {"Li": {"Vzz_1e21_V_per_m2": -0.17, "asymmetry": 0.0, "Vzz_axis": "along ⟨100⟩", "isotope": "7Li", "quadrupole_coupling_size_MHz": 0.169, "highest_NQR_line_MHz": 0.084}, "Ni": {"Vzz_1e21_V_per_m2": -3.2, "asymmetry": 0.0, "isotope": "61Ni", "quadrupole_coupling_size_MHz": 12.5, "highest_NQR_line_MHz": 6.27}, "Ge": {"Vzz_1e21_V_per_m2": -19.1, "asymmetry": 0.0, "isotope": "73Ge", "quadrupole_coupling_size_MHz": 90.6, "highest_NQR_line_MHz": 15.1}}}, "ground_state": {"method": "r²SCAN", "program": "our DFT code", "energy_above_hull_meV_per_atom": 33, "magnetic_order": "none"}, "notes_on_the_results": {"notes": ["Among the atoms of Li, Vzz lies along 3 different directions.", "At Ni and Ge, a coarser mesh of k-points may change the gradient by up to a quarter, or by 0.04 × 10²¹ V/m² where it is small."]}, "run_times": {"this_property": ["Our DFT code, r²SCAN single point with electric field gradients, 2 runs (11 atoms): 19 s (8×8×8 k-mesh) and 32 s (11×11×11 k-mesh) on 4 vCPUs (Intel Xeon)."]}}